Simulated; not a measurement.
{"formula": "Rb3Mn2SnCl9", "space_group": "P-3m1", "property": "magnetic ground state among collinear orders", "method": {"name": "r²SCAN+U+rVV10 (U = 1.7 eV on Mn)", "program": "dft", "known_error": "On oxides and halides with a U in our tests, it told rightly whether a magnet has a net moment or is an antiferromagnet in 158 of 184, missed measured ordered moments by 0.3 μB on average, and gave an order to 10 of 11 that really have none. Its competing phases and elements may have used any of our builds. Put on one zero, their energies agreed within 0.13 meV per atom in nine of ten, but about one magnetic run in fifty ended in another state."}, "notes": ["The moments are spins alone, and a site's is that within a sphere whose radius is about 0.4 of its atom's shortest bond.", "The values with spin–orbit coupling rest on a further run, with no atom moved and the spins started along c. All the others leave it out.", "In our tests on five chlorides and bromides, the gap in r²SCAN with a U was up to 1.5 eV too narrow."], "caution": "Some of these results are doubtful; see the notes after them.", "values": {"magnetic_order": "antiferromagnetic", "kind_of_order_is_decided_in_this_method": true, "net_moment_μB_per_formula_unit": 0.0, "site_moments_μB": {"Mn": [4.44, -4.44]}, "with_spin_orbit": {"sizes_of_spin_moments_μB": {"Mn": 4.44}}, "without_it_on_the_same_k_points": {"sizes_of_spin_moments_μB": {"Mn": 4.44}}, "list_of_orders": [{"order": "the ground state's order (spins opposed in all of the Mn–Mn pairs at 5.06 Å and all at 7.54 Å)", "energy_meV_per_magnetic_atom": -18.8}, {"order": "spins opposed in all of the Mn–Mn pairs at 5.06 Å and none at 7.54 Å", "energy_meV_per_magnetic_atom": -15.7}, {"order": "spins opposed in 2/3 of the Mn–Mn pairs at 5.06 Å and 1/3 at 7.54 Å", "energy_meV_per_magnetic_atom": -13.5}, {"order": "spins opposed in 2/3 of the Mn–Mn pairs at 5.06 Å and 2/3 at 7.54 Å", "energy_meV_per_magnetic_atom": -10.6}, {"order": "parallel spins", "energy_meV_per_magnetic_atom": 0}]}, "structure": {"cell": {"a": 7.307, "c": 9.049}, "sites": [["Rb", "1a", 0, 0, 0], ["Rb", "2d", "1/3", "2/3", 0.3254], ["Mn", "2d", "1/3", "2/3", 0.8454], ["Sn", "1b", 0, 0, 0.5], ["Cl", "3e", 0.5, 0, 0], ["Cl", "6i", 0.174, 0.826, 0.6817]], "relaxed_in": "r²SCAN+U+rVV10 (U = 1.7 eV on Mn)", "starting_structure": "a calculated one from the Alexandria database"}, "ground_state": {"method": "r²SCAN+U+rVV10", "program": "dft", "energy_above_hull_meV_per_atom": 29}, "notes_on_the_results": {"notes": ["By their coarse meshes of k-points, the list's energies can be several meV off.", "Spins are opposed in all of the Mn–Mn pairs at 5.06 Å and in none at 7.31 Å. The spins form alternating (001) layers, 2.8 to 6.3 Å apart. The pairs that Cl bridges at over 140° are Mn–Cl–Mn at 5.06 Å (180°), all opposed.", "This is the lowest state found from eight collinear starts. The list's distances and energies, per Mn, are from rougher runs with fewer k-points, on the structure relaxed from parallel spins. With the full k-points, and relaxed only where that promised a gain, this state lies 18.8 meV per Mn below parallel spins. Relaxing this order promised next to no gain, so its structure is the one to which the parallel start relaxed. The list leaves out further states, from −8.4 up."]}}